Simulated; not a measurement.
{"formula": "Rb2BaGeBr6", "space_group": "P2_1/c", "property": "orbital make-up of the electronic states", "method": {"name": "r²SCAN+rVV10, with Löwdin's projections of the states", "program": "our DFT code", "known_error": "In our tests on 61 crystals, our DFT code and VASP agreed within 0.05 eV on a centre and 1 point on a share nine times in ten, but another choice of orbitals often changes a share by 10 to 60% of itself, and typically moves a centre by 0.1 eV, or by 0.3 for an early metal's d and 0.7 for a metal's p."}, "notes": ["Our DFT code projects the states on free atoms' orbitals, made orthogonal by Löwdin's method, and our own script averages over energy, so counts and shares are approximate.", "A shell's centre is the mean energy of the middle 80% of its filled states, over all its element's atoms, and its marks are the means around their 10% and 90% points. Its count includes its share of the bonds, so a formally empty shell has one too.", "Energies are from the valence-band top, and states are counted down to −17 eV. A shell may have gaps between its marks, so its centre is a mean and needn't be a level. Weight in a distant band can pull a mark far out, and the centre too.", "The shares of the highest filled and the lowest empty state are means over any states that are degenerate with them. Those within 0.3 eV can differ, since a flatter band nearby can outweigh that state.", "The rest of the states lies in shells that aren't named, such as most elements' outer s, or in no orbital, as between the atoms. Most metals' empty p shells aren't projected on, so their neighbours' counts and shares take in part of that weight.", "The empty d shell of Ba is projected on for the shares, and not for the counts.", "The d shell of Ba is wide enough to take in part of the neighbours' states, so its weight in the filled states can be too high.", "These states are calculated without spin–orbit coupling, which would split Ba 5p, Br 4p and Rb 4p.", "The remaining notes are on the crystal's structure and ground state.", "The gap of a halide in r²SCAN+rVV10 is typically 25 to 35% too narrow, by our tests."], "values": {"filled_shells": {"Rb 4p": {"electrons_per_atom": 6.0, "centre_eV": -9.75, "lower_mark_eV": -9.8, "upper_mark_eV": -9.7}, "Ba 5p": {"electrons_per_atom": 6.0, "centre_eV": -11.85, "lower_mark_eV": -12.6, "upper_mark_eV": -11.8}, "Ge 4s": {"electrons_per_atom": 2.0, "centre_eV": -5.83, "lower_mark_eV": -8.4, "upper_mark_eV": -0.2}, "Ge 4p": {"electrons_per_atom": 1.6, "centre_eV": null, "lower_mark_eV": null, "upper_mark_eV": -2.8}, "Br 4p": {"electrons_per_atom": 5.6, "centre_eV": -1.7, "lower_mark_eV": -3.0, "upper_mark_eV": -1.0}}, "shares_within_0.3_eV_of_the_valence_band_top_percent": {"Br 4p": 70, "Ge 4s": 23, "Ba 5d": 3, "the rest": 3}, "shares_within_0.3_eV_of_the_conduction_band_bottom_percent": {"Ge 4p": 54, "Ba 5d": 20, "Br 4p": 11, "the rest": 15}, "shares_of_the_highest_filled_state_percent": {"Br 4p": 73, "Ge 4s": 24, "the rest": 3}, "shares_of_the_lowest_empty_state_percent": {"Ge 4p": 50, "Ba 5d": 30, "Br 4p": 8, "the rest": 13}}, "structure": {"cell": {"a": 7.708, "b": 8.35, "c": 13.605, "beta": 123.47}, "sites": [["Rb", "4e", 0.2873, 0.0868, 0.7541], ["Ba", "2a", 0, 0, 0], ["Ge", "2d", 0.5, 0, 0.5], ["Br", "4e", 0.1564, 0.0287, 0.2681], ["Br", "4e", 0.2529, 0.676, 0.0539], ["Br", "4e", 0.3905, 0.2083, 0.0568]], "relaxed_in": "r²SCAN+rVV10", "starting_structure": "a calculated one from the Alexandria database"}, "ground_state": {"method": "r²SCAN+rVV10", "program": "our DFT code", "energy_above_hull_meV_per_atom": 66, "magnetic_order": "none"}, "notes_on_the_results": {"notes": ["Part of Ge 4p lies far down, among the s bands, which pull its lower mark down to −13.9 eV, and can pull its centre too, which comes out at −4.09 eV, so neither is given as a value.", "The highest energy at which Rb 4p holds most of the states is −9.68 eV, and the next band begins 2.45 eV above that. The highest energy at which Ba 5p holds most of the states is −11.78 eV, and the next band begins 1.95 eV above that."]}, "run_times": {"this_property": ["Our DFT code, r²SCAN+rVV10 single point with density of states, 2 runs (20 atoms, 36 k-points, 280-point k-mesh for the density of states): 58 to 63 s each on 16 vCPUs (Intel Xeon).", "Of these, the runs added for the analysis of the shells (methods run: r²SCAN+rVV10) used 15 vCPU-minutes.", "Of these, the runs added for the analysis of the band edges (methods run: r²SCAN+rVV10) used 17 vCPU-minutes.", "A calculation may also rest on runs that weren't added for it."]}}